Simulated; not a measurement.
{"formula": "Na7Co2O6", "space_group": "Cc", "property": "a calculation that gave no result", "of": {"calculation": "a slab", "settings": {"faces": 3, "most_electrons": 3000, "hybrid_electrons": 1650, "states": true, "thickness": 12, "hybrid": true}, "face": "(0 0 1)", "cut": "2 of 2"}, "method": {"name": "a slab, for the crystal as relaxed in r²SCAN+U (U = 2.3 eV on Co)", "program": "dft"}, "notes": ["The remaining notes are on the crystal's structure and ground state.", "In our tests on oxides, the gap in r²SCAN with a U missed measured ones by 0.5 eV on average, and was about as often too wide as too narrow.", "r²SCAN+U can choose the wrong magnetic order, or give one to a crystal that really has none.", "With a U, an order of the d orbitals can distort a crystal far more than it really does."], "caution": "Some of these results are doubtful; see the notes after them.", "structure": {"cell": {"a": 14.459, "b": 5.753, "c": 10.585, "beta": 105.13}, "sites": [["Na", "4a", 0, 0.0324, 0], ["Na", "4a", 0.0499, 0.4597, 0.3904], ["Na", "4a", 0.1027, 0.0993, 0.7853], ["Na", "4a", 0.205, 0.1276, 0.5387], ["Na", "4a", 0.2639, 0.4316, 0.943], ["Na", "4a", 0.3257, 0.1394, 0.3439], ["Na", "4a", 0.4369, 0.0944, 0.0955], ["Co", "4a", 0.143, 0.3868, 0.1564], ["Co", "4a", 0.3893, 0.3858, 0.7317], ["O", "4a", 0.09, 0.3178, 0.6037], ["O", "4a", 0.1438, 0.234, 0.9979], ["O", "4a", 0.1732, 0.264, 0.3207], ["O", "4a", 0.3649, 0.2704, 0.5702], ["O", "4a", 0.3855, 0.2264, 0.8747], ["O", "4a", 0.4376, 0.3318, 0.2693]], "relaxed_in": "r²SCAN+U (U = 2.3 eV on Co)", "starting_structure": "a measured one from the Crystallography Open Database"}, "ground_state": {"method": "r²SCAN+U", "program": "dft", "energy_above_hull_meV_per_atom": 5, "magnetic_order": "ferrimagnetic"}, "notes_on_the_results": {"notes": ["Those differ slightly, which adds to the error of any difference between the runs, and can by itself fail a check.", "The slab of (0 0 1) gave no values. A run needed more time or memory than it was given.", "The remaining notes are on the crystal's structure and ground state.", "The crystal's relaxation began in space group C2/c with 30 atoms in the primitive cell, and didn't keep that symmetry."]}, "run_times": {"this_calculation": ["The learned potential PET-OMat, first guess at the structure, which DFT may not use (30 atoms): 12 s on 4 vCPUs (Intel Xeon).", "The learned potential PET-OMat, screening and relaxations of candidate slabs, 4 runs: from 79 s (at most 96 atoms, 1 face) to 9.8 min (at most 200 atoms, 5 faces) on 16 vCPUs (AMD EPYC), summing to 23 min.", "r²SCAN+U single point, with its SCF unconverged, 6 runs (90 atoms, spin-polarised, cell with vacuum): from 17 min (8 k-points) to 89 min (12 k-points) on 16 vCPUs, summing to 4.7 h.", "r²SCAN+U single point, with its SCF unconverged (90 atoms, 60 k-points, spin-polarised, cell with vacuum): 2.4 h on 32 vCPUs (Intel Xeon).", "r²SCAN+U single point, 3 runs (90 atoms, spin-polarised, cell with vacuum): from 48 min (6 k-points) to 3.7 h (8 k-points) on 32 vCPUs (Intel Xeon), summing to 6.2 h.", "r²SCAN+U single point (90 atoms, 8 k-points, spin-polarised, cell with vacuum): 30 min on 16 vCPUs (Intel Xeon).", "r²SCAN+U single point, 7 runs (spin-polarised): from 10 s (30 atoms, 32 k-points) to 90 min (90 atoms, 42 k-points, cell with vacuum) on 16 vCPUs, summing to 1.9 h.", "r²SCAN+U single point, unfinished, 4 runs (90 atoms, spin-polarised, cell with vacuum): from 16 min (60 k-points) to 5.0 h (6 k-points) on 32 vCPUs (Intel Xeon), summing to 15 h.", "r²SCAN+U single point, out of memory (90 atoms, 8 k-points, spin-polarised, cell with vacuum): 4 s on 16 vCPUs (AMD EPYC).", "r²SCAN+U single point, out of memory (90 atoms, 60 k-points, spin-polarised, cell with vacuum): 23 s on 32 vCPUs (Intel Xeon).", "r²SCAN+U relaxation in a fixed cell, 2 runs (spin-polarised): 29 s (30 atoms, 30 k-points, 7 steps) and 2.5 min (60 atoms, 6 k-points, cell with vacuum, 11 steps) on 16 vCPUs (AMD EPYC).", "r²SCAN+U single point with band energies (30 atoms, 25 k-points, bands at 1 k-point, spin-polarised): 20 s on 16 vCPUs (Intel Xeon).", "HSE06 single point with band energies (30 atoms, 25 k-points, bands at 2 k-points, spin-polarised): 67 s on 16 vCPUs (AMD EPYC).", "Together these used 884 vCPU-hours."]}}